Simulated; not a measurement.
{"formula": "Gd2FeSbO7", "space_group": "Imma", "property": "relaxed structure and formation energy", "method": {"name": "r²SCAN+U (U = 2.5 eV on Fe)", "program": "dft", "known_error": "On oxides and halides with a U in our tests, it missed measured formation enthalpies by 0.03 eV per atom and volumes by 1% on average. Its competing phases and elements may have used any of our builds. Put on one zero, their energies agreed within 0.13 meV per atom in nine of ten, but about one magnetic run in fifty ended in another state."}, "notes": ["A learned potential took the relaxation's first steps, and DFT finished it. No distortion of lower symmetry was looked for, except any that an order of spins or orbitals brings, so the crystal may be unstable against one.", "The values with spin–orbit coupling rest on a further run, with no atom moved and the spins started along c. All the others leave it out.", "The hull is built from a list of measured and predicted phases of these elements, in the same method. Most of those were relaxed by a learned potential and then loosely by DFT, which in a few left the potential's cell as it was.", "The energies of the metals with a U, and of O₂, F₂ and Cl₂, each have a shift that is fitted to measured formation enthalpies.", "A label such as Gd1 counts that element's sites, in the structure's order.", "Our list of phases has no other structure of this formula, so none was compared.", "The relaxed crystal is itself among the listed phases, one from the Materials Project.", "In our tests on oxides, the gap in r²SCAN with a U missed measured ones by 0.5 eV on average, and was about as often too wide as too narrow.", "r²SCAN+U can choose the wrong magnetic order, or give one to a crystal that really has none."], "caution": "Some of these results are doubtful; see the notes after them.", "structure": {"cell": {"a": 7.253, "b": 7.364, "c": 10.297}, "sites": [["Gd", "4a", 0, 0, 0], ["Gd", "4c", 0.25, 0.25, 0.25], ["Fe", "4d", 0.25, 0.25, 0.75], ["Sb", "4b", 0, 0, 0.5], ["O", "4e", 0, 0.25, 0.1265], ["O", "4e", 0, 0.25, 0.4234], ["O", "4e", 0, 0.25, 0.8356], ["O", "16j", 0.2016, 0.0374, 0.6253]], "relaxed_in": "r²SCAN+U (U = 2.5 eV on Fe)", "before_relaxation": {"source": "a calculated one from the Materials Project", "space_group": "Imma", "cell": {"a": 7.287, "b": 7.367, "c": 10.351}, "sites": [["Gd", "4a", 0, 0, 0], ["Gd", "4c", 0.25, 0.25, 0.25], ["Fe", "4d", 0.25, 0.25, 0.75], ["Sb", "4b", 0, 0, 0.5], ["O", "4e", 0, 0.25, 0.1266], ["O", "4e", 0, 0.25, 0.4207], ["O", "4e", 0, 0.25, 0.8358], ["O", "16j", 0.2029, 0.0387, 0.625]]}}, "values": {"formation_energy_eV_per_atom": -2.749, "energy_above_hull_meV_per_atom": 0, "band_gap_eV": 2.44, "gap_is_direct": false, "least_direct_gap_eV": 2.59, "density_g_per_cm3": 7.3, "volume_Å3_per_atom": 12.5, "magnetic_order": "antiferromagnetic", "kind_of_order_is_decided_in_this_method": false, "net_moment_μB_per_formula_unit": 0.0, "formation_energy_with_spin_orbit_eV_per_atom": -2.744, "band_gap_with_spin_orbit_eV": 2.43, "dimensions_of_bonding": 3, "is_polar": false, "nearest_neighbours_Å": {"Sb–O": 1.97, "Fe–O": 2.02, "Gd–O": 2.21}, "neighbours": {"Gd1": "8 O (2 at 2.26, 2 at 2.50 and 4 at 2.53 Å)", "Gd2": "8 O (2 at 2.21, 4 at 2.50 and 2 at 2.55 Å, the nearest two 180° apart)", "Fe": "6 O (2 at 2.02 and 4 at 2.06 Å) [FeO₆ octahedron, angles 81 to 99°]", "Sb": "6 O (4 at 1.97 and 2 at 2.00 Å) [SbO₆ octahedron, angles 83 to 97°]", "O1": "4 Gd (2 at 2.21 and 2 at 2.26 Å)", "O2": "2 Sb at 2.00 Å (134° apart) and 2 Gd at 2.55 Å", "O3": "2 Fe at 2.02 Å (128° apart) and 2 Gd at 2.50 Å", "O4": "1 Sb at 1.97 Å, 1 Fe at 2.06 Å (Sb–O–Fe 130°) and 2 Gd at 2.50 and 2.53 Å"}, "shortest_distances_of_other_pairs_Å": {"Gd–Gd": 3.63, "Gd–Sb": 3.63, "Fe–Fe": 3.63, "Gd–Fe": 3.65, "Fe–Sb": 3.65, "Sb–Sb": 3.68}, "lowest_mixture_of_other_formulas": [{"formula": "GdSbO4", "space_group": "P2_1/c", "share_of_atoms": 0.436, "formation_energy_eV_per_atom": -2.672, "structure_is_by_analogy": true}, {"formula": "Gd3Fe5O12", "space_group": "Ia-3d", "share_of_atoms": 0.364, "formation_energy_eV_per_atom": -2.545, "structure_is_from": "the Materials Project"}, {"formula": "Gd3SbO7", "space_group": "Cmcm", "share_of_atoms": 0.2, "formation_energy_eV_per_atom": -3.251, "structure_is_from": "the Materials Project"}], "energy_above_that_mixture_meV_per_atom": -7}, "measured": ["Measured on Gd2FeSbO7 (cubic pyrochlore, Fd-3m): band gap 2.15 eV (powder, UV-visible absorption)."], "notes_on_the_results": {"notes": ["Through its 8 O, Gd1 shares edges with 6 Gd, 4 Fe and 2 Sb. Through its 8 O, Gd2 shares edges with 6 Gd, 2 Fe and 4 Sb. Through its 6 O, Fe shares edges with 6 Gd, and corners with 2 Fe (Fe–O–Fe 128°) and 4 Sb. Through its 6 O, Sb shares edges with 6 Gd, and corners with 4 Fe and 2 Sb (Sb–O–Sb 134°).", "The formation energy is relative to ferromagnetic hcp Gd, Fe's fitted energy, rhombohedral Sb and O₂'s fitted energy.", "The magnetic order is undecided, since the lowest states are too close to rank with confidence.", "Occupations of the d shells' natural orbitals, out of 1 for each spin, with U = 2.5 eV on Fe: Fe, majority 1.00 × 3, 0.99 × 2 and minority 0.29, 0.23, 0.09 × 2, 0.06.", "The band gap is indirect, from the zone-boundary point k = (0.5, 0.5, 0) to Γ. The least direct gap lies at the zone-boundary point k = (0.5, 0.5, 0). Here k is in the reciprocal axes of the conventional cell."]}, "run_times": {"relaxation_and_ground_state": ["The learned potential PET-OMat, first guess at the structure, which DFT may not use (22 atoms): 8 s on 4 vCPUs (Intel Xeon).", "r²SCAN+U single point, 2 runs (22 atoms, spin-polarised): 22 s (48 k-points) and 26 s (45 k-points) on 4 vCPUs (Intel Xeon).", "r²SCAN+U single point, 2 runs (22 atoms, 5×5×5 k-mesh, spin-polarised): 13 to 17 s each on 16 vCPUs (AMD EPYC).", "r²SCAN+U relaxation, 2 runs (22 atoms, 45 k-points, spin-polarised, 5 steps): 12 to 17 s each on 16 vCPUs (AMD EPYC).", "r²SCAN+U single point, 25 runs (spin-polarised): from 6 s (22 atoms, 45 k-points, light settings) to 36 s (22 atoms, 5×5×5 k-mesh) on 16 vCPUs, summing to 6.2 min.", "r²SCAN+U single point, 7 runs (22 atoms, spin-polarised, light settings): from 19 s (45 k-points) to 31 s (4×4×4 k-mesh) on 4 vCPUs (Intel Xeon), summing to 2.6 min.", "r²SCAN+U relaxation (22 atoms, 45 k-points, spin-polarised, 5 steps): 13 s on 16 vCPUs (AMD EPYC).", "r²SCAN+U single point with band energies, 3 runs (22 atoms, spin-polarised): from 10 s (3×3×3 k-mesh, bands at 15 k-points) to 36 s (5×5×5 k-mesh, bands at 15 k-points) on 16 vCPUs, summing to 78 s.", "r²SCAN+U+SOC single point with band energies (22 atoms, 3×3×3 k-mesh, bands at 15 k-points): 18 s on 16 vCPUs (AMD EPYC).", "Together these used 2.6 vCPU-hours."]}}